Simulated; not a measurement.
{"formula": "CsBiO3", "space_group": "R-3", "property": "effective masses", "method": {"name": "r²SCAN without spin–orbit coupling or phonons, as the bare bands' conductivity masses, averaged over each edge's carriers at 300 K", "program": "The DFT code and BoltzTraP2 26.3.1", "known_error": "We have no test on bands as narrow as its holes', whose masses depend strongly on the functional, and whose real carriers often hop as small polarons, while in our tests the electrons' masses of 12 semiconductors were 8% off HSE06's."}, "notes": ["A carrier's mass is the harmonic mean over directions.", "The distance to the next band is the least at one k-point, among the states within 0.1 eV of the edge.", "Spin–orbit coupling on its heavy atoms can change the masses markedly.", "Coordinates of k are in the reciprocal axes of the conventional cell.", "The remaining notes are on the crystal's structure and ground state.", "The gap in r²SCAN is typically 20 to 30% too narrow, by our tests."], "structure": {"cell": {"a": 5.794, "c": 20.893}, "sites": [["Cs", "6c", 0, 0, 0.1332], ["Bi", "6c", 0, 0, 0.335], ["O", "18f", 0.0036, 0.419, 0.9408]], "relaxed_in": "r²SCAN", "starting_structure": "a calculated one from the Open Quantum Materials Database"}, "values": {"electron_mass_mₑ": 0.53, "electron_masses_by_direction_mₑ": {"in the ab plane": 0.43, "along c": 0.97}, "electron_density_of_states_mass_mₑ": 0.54, "effective_density_of_conduction_states_at_300_K_per_cm3": 9.9e+18, "conduction_bottom_at": "Γ", "distance_to_the_next_conduction_band_eV": 2.04, "hole_mass_mₑ": 10, "hole_masses_by_direction_mₑ": {"in the ab plane": 10, "along c": 9.4}, "hole_density_of_states_mass_mₑ": 25, "effective_density_of_valence_states_at_300_K_per_cm3": 3.1e+21, "valence_top_at": "near k = (0.49, −0.19, 0.46)", "distance_to_the_next_valence_band_eV": 0.0}, "ground_state": {"method": "r²SCAN", "program": "dft", "energy_above_hull_meV_per_atom": 0, "magnetic_order": "none"}, "run_times": {"this_property": ["r²SCAN single point with band energies, 3 runs (10 atoms, 4×4×4 k-mesh): from 11 s (bands at 8 k-points) to 20 s (bands at 43 k-points) on 4 vCPUs (Intel Xeon), summing to 42 s.", "r²SCAN single point with band energies, 4 runs (10 atoms, 4×4×4 k-mesh): from 9 s (bands at 295 k-points) to 13 s (bands at 320 k-points) on 16 vCPUs (Intel Xeon), summing to 45 s.", "BoltzTraP2, band interpolation and Boltzmann transport (10 atoms, 7 bands, 567 irreducible k-points): 30 s on 4 vCPUs (AMD EPYC).", "Together these used 17 vCPU-minutes."]}}